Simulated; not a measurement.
{"formula": "Nb2O5", "space_group": "C2/c", "property": "core-level shift in X-ray photoemission", "of": {"line": "O 1s", "reference": "IrO₂, in space group 136"}, "method": {"name": "r²SCAN without spin–orbit coupling, with a core electron taken out of one atom in a supercell of 84 atoms, and the valence electrons relaxed (ΔSCF). Our own script subtracts the reference crystal's result", "program": "VASP 6.6.1, with our DFT code and pydefect 0.10.1 for a charged supercell's images", "known_error": "In our tests on 16 lines of oxides with a gap, 11 shifts were 0.4 to 1.5 eV above the measured ones, by 1.1 on average, and the others, which were Ti's and those of the narrow-gap Bi₂O₂Se, were up to 0.8 below them."}, "notes": ["The hole leaves the supercell charged. The screening part includes a correction of +0.37 eV for its periodic images, with the electrons' permittivity of 5.0 to 6.4 that our DFT code gives in r²SCAN.", "Counted from the valence band's top, as the known error's measurements of such crystals are too, a shift tells as much of that top as of the atom's charge. Counted from the Fermi level, as most spectra are, the line would lie higher by up to that top's real distance from the conduction band. The top is r²SCAN's, whose error differs between kinds of state, so a small shift between two crystals with unlike tops may be the functional's.", "The sites of O are numbered as the structure lists them, and a value without a site is the mean over its atoms.", "A positive shift is a higher binding energy than the reference's. The initial-state part is from the level's depth in the ground state, and the screening part is positive where the hole is screened less well than in the reference. Satellites, vibrations and surfaces are left out.", "The level's depth is from the crystal's own cell, and the screening part from two runs of the supercell with the same settings, with the hole and without. There the hole's atom is a species of its own, and the others may have softer PAW files.", "The reference was calculated at its measured structure.", "The remaining notes are on the crystal's structure and ground state.", "In a wide-gap oxide of Ti, V, Nb, Ta, Mo or W, the gap in r²SCAN is typically 0 to 15% below the measured edge of absorption, by our tests."], "structure": {"cell": {"a": 12.795, "b": 4.893, "c": 5.579, "beta": 104.56}, "sites": [["Nb", "8f", 0.1403, 0.2423, 0.251], ["O", "4e", 0, 0.1058, 0.25], ["O", "8f", 0.1099, 0.4453, 0.9733], ["O", "8f", 0.2055, 0.07, 0.6281]], "relaxed_in": "r²SCAN", "starting_structure": "a measured one from the Crystallography Open Database"}, "values": {"binding_energy_from_the_valence_band_top_eV": 527.79, "binding_energy_shift_eV": -2.21, "initial_state_part_eV": -3.32, "screening_part_eV": 1.11, "binding_energy_from_the_valence_band_top_by_site_eV": {"O1": 527.84, "O2": 527.74, "O3": 527.81}, "binding_energy_shift_by_site_eV": {"O1": -2.16, "O2": -2.26, "O3": -2.19}, "initial_state_part_by_site_eV": {"O1": -3.24, "O2": -3.32, "O3": -3.36}, "screening_part_by_site_eV": {"O1": 1.08, "O2": 1.06, "O3": 1.17}, "counted_from": "the valence band's top", "reference_counted_from": "the Fermi level"}, "ground_state": {"method": "r²SCAN", "program": "our DFT code", "energy_above_hull_meV_per_atom": 0, "magnetic_order": "none"}, "run_times": {"this_property": ["Our DFT code, r²SCAN DFPT permittivity and Born charges with their ground state (14 atoms, 60 k-points, 60-point k-mesh for the density and further k-points of its own for the field's response): 9 s on 16 vCPUs (AMD EPYC).", "pydefect, image-charge correction: 2 s on 4 vCPUs (AMD EPYC).", "Its runs, timed or not, include those on its reference."]}}